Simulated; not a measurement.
{"formula": "Sr4V3O10", "space_group": "Immm", "property": "lattice thermal conductivity", "of": {"temperature_K": 300}, "method": {"name": "harmonic phonons by finite displacements in r²SCAN+U", "program": "Our DFT code for the forces and phonopy 4.13 for the interpolation, with our own scripts for the force constants and sums", "known_error": "In our tests of r²SCAN, 11 of 136 crystals with a measured structure had an imaginary mode, and in 7 crystals whose lowest mode was at 20i to 73i cm⁻¹, VASP's lay within 9 cm⁻¹ of it."}, "notes": ["Its magnetic state has less symmetry than its space group, as has any distortion that comes with it, which can split modes, and where it makes two kinds of one named point, the softer is listed.", "The electrons are smeared by 0.15 eV, which weakens any anomaly that comes from the Fermi surface.", "r²SCAN can invent an imaginary mode in a magnetic metal: in our test it gave a stable ferromagnet (hcp Co) a large one, in two programs.", "The k-points can move a metal's low modes far: in our tests a denser mesh raised one by half in one metal, and made a large imaginary one real in another.", "The spectrum is that of this magnetic state, and weak moments that the real metal lacks could hide an instability.", "Wavevectors q are in the reciprocal axes of the conventional cell.", "The remaining notes are on the crystal's structure and ground state.", "r²SCAN+U can choose the wrong magnetic order, or give one to a crystal that really has none.", "A U can give moments to a compound with one d electron that really has none, as it does the metal SrVO₃, and VO₂, whose ions really pair.", "With a U, an order of the d orbitals can distort a crystal far more than it really does."], "caution": "Some of these results are doubtful; see the notes after them.", "structure": {"cell": {"a": 3.845, "b": 3.898, "c": 27.655}, "sites": [["Sr", "4i", 0, 0, 0.2988], ["Sr", "4i", 0, 0, 0.4306], ["V", "2a", 0, 0, 0], ["V", "4i", 0, 0, 0.1389], ["O", "2b", 0, 0.5, 0.5], ["O", "2d", 0.5, 0, 0.5], ["O", "4i", 0, 0, 0.0718], ["O", "4i", 0, 0, 0.2078], ["O", "4j", 0.5, 0, 0.1389], ["O", "4j", 0.5, 0, 0.3609]], "relaxed_in": "r²SCAN+U (U = 1 eV on V)", "starting_structure": "a calculated one from the Materials Project"}, "values": {"conductivity_W_per_m_K": null}, "ground_state": {"method": "r²SCAN+U", "program": "our DFT code", "energy_above_hull_meV_per_atom": 10, "magnetic_order": "antiferromagnetic"}, "notes_on_the_results": {"notes": ["No conductivity was calculated, since the Boltzmann equation needs every phonon to be real.", "There are imaginary modes at 2 of the 6 wavevectors that were calculated. The lowest calculated mode is 497i cm⁻¹ at q = (1/2, 1/2, 0). It has 95% of its kinetic energy on O, and moves the atoms mostly along a. O moves furthest. So the crystal, as calculated, would distort at 0 K.", "Its d or f orbitals are ordered, and how its modes split depends on which of their states the search found.", "The remaining notes are on the crystal's structure and ground state.", "The crystal's structure is within 0.1 Å of space group I4/mmm.", "The crystal's relaxation began in space group I4/mmm with 17 atoms in the primitive cell, and didn't keep that symmetry.", "The crystal comes out as a metal with its U, which suits insulators: a U favours moments, and an order of charges or orbitals that would open a gap can be missed."]}, "run_times": {"this_property": ["Our DFT code, r²SCAN+U single point, 151 runs (spin-polarised): from 29 s (34 atoms, 100 k-points) to 34 min (68 atoms, 50 k-points) on 16 vCPUs, summing to 25 h.", "phonopy, phonon spectrum and thermal properties from given force constants (17 atoms): 2 s on 4 vCPUs (AMD EPYC).", "phonopy, phonon density of states from given force constants (17 atoms): 2 s on 4 vCPUs (AMD EPYC).", "Together these used 402 vCPU-hours."]}}